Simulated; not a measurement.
{"formula": "Fe5Pd7", "space_group": "C2/m", "property": "magnetic moments under pressure", "method": {"name": "r²SCAN, from cells of slightly less and more volume with the shape and atoms relaxed, at 0 K", "program": "dft", "known_error": "In our tests of r²SCAN on three strongly magnetic metals, the net moment's fall with pressure was within 12% of the measured one in two of them, but three times too small in YFe₂, and in 29 crystals whose d ln m/d ln V was 1 or more, another meta-GGA found no magnetic order in half, and typically differed by a factor of two in the rest."}, "notes": ["The remaining notes are on the crystal's structure and ground state.", "r²SCAN puts the magnetic metals Cr, Fe and Co too low in energy beside many of their compounds, so one that has been made can seem unstable, most of all where that element is among its competing phases.", "r²SCAN can give a metal moments that are too large, or that the real one lacks, and can choose the wrong order."], "values": {"log_moment_slope_with_log_volume": 0.34, "hydrostatic_bulk_modulus_GPa": 174}, "structure": {"cell": {"a": 13.51, "b": 2.786, "c": 9.222, "beta": 104.72}, "sites": [["Fe", "2a", 0, 0, 0], ["Fe", "4i", 0.1752, 0, 0.5181], ["Fe", "4i", 0.2587, 0, 0.2459], ["Pd", "2d", 0, 0.5, 0.5], ["Pd", "4i", 0.0801, 0, 0.7553], ["Pd", "4i", 0.3357, 0, 0.9889], ["Pd", "4i", 0.3971, 0, 0.7285]], "relaxed_in": "r²SCAN", "starting_structure": "a calculated one from the Alexandria database"}, "ground_state": {"method": "r²SCAN", "program": "dft", "energy_above_hull_meV_per_atom": 34, "magnetic_order": "ferromagnetic"}, "notes_on_the_results": {"notes": ["With 2% less and more volume (steps of 0.02 in ln V), and the shape and atoms relaxed, in the same magnetic order, the pressure changes by +3.66 and −3.30 GPa, which is a bulk modulus of 174 GPa. Each 1% of volume changes a by 0.24%, b by 0.41% and c by 0.36%, and the angles too.", "The integral of the spin density's size, which is 1.63 μB per atom, changes by −0.69% when squeezed and by +0.66% when stretched, so d ln m/d ln V is 0.34. The net moment changes by −0.110 and +0.103 μB per formula unit."]}, "run_times": {"this_property": ["r²SCAN relaxation in a fixed cell, 9 runs (12 atoms, 540 k-points, spin-polarised): from 47 s (2 steps) to 96 s (4 steps) on 16 vCPUs (AMD EPYC), summing to 10 min."]}}